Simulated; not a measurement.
{"series": "Responses to fields and strains: Fluorite oxides with 1 Be on cation sites and 1 anion vacancy, in a cell of 32 formula units, as a (111) film at 0% strain", "what_changes": "the host", "about": "These values are gathered from the members' own records, and the series may have further members that aren't given here. A pair of members is compared in the methods that have both. The methods disagree on it if two put it in opposite orders, each by more than any stated margin, and it's otherwise too close to tell if one is within that margin. Signs are counted likewise. A percentage is null where the mean size is within the margin. Agreement between methods doesn't show that they're right.", "quantities": [{"quantity": "the polar phase's static permittivity normal to the film", "methods_and_checks": ["DFT, for one domain at 0 K, from structures that the learned potential PET-MAD proposed. Each functional has its own relaxations. Against measurements, the static permittivity of stress-free cells in r²SCAN+rVV10 had errors of −31 to +145% (8 values) in HfO2 and its alloys and −11 to +27% (6 values) in ZrO2 and its alloys."], "members": [{"member": "Hf0.5Zr0.5O2", "r²SCAN+rVV10": 23.1, "r²SCAN": 23.9, "PBEsol": 24.4, "LDA": 23.1}, {"member": "HfO2", "r²SCAN+rVV10": 21.5, "r²SCAN": 22.3, "PBEsol": 23.1, "LDA": 21.8}, {"member": "ZrO2", "r²SCAN+rVV10": 27.2, "r²SCAN": 29.5, "PBEsol": 33.8, "LDA": 34.4}], "agreement": {"margin": 0.3, "all methods": {"on_each_member's_sign": {"agree": 3, "disagree": 0}, "on_each_pair's_order": {"agree": 3, "disagree": 0}}, "r²SCAN against r²SCAN+rVV10": {"on_each_member's_sign": {"agree": 3, "disagree": 0}, "on_each_pair's_order": {"agree": 3, "disagree": 0}, "mean_difference": 1.3, "mean_absolute_difference_as_percent_of_the_mean_size": 5.4, "mean_absolute_difference_in_changes_between_members_as_percent_of_their_mean_size": 26.3}, "PBEsol against r²SCAN+rVV10": {"on_each_member's_sign": {"agree": 3, "disagree": 0}, "on_each_pair's_order": {"agree": 3, "disagree": 0}, "mean_difference": 3.17, "mean_absolute_difference_as_percent_of_the_mean_size": 13.2, "mean_absolute_difference_in_changes_between_members_as_percent_of_their_mean_size": 93.0}, "LDA against r²SCAN+rVV10": {"on_each_member's_sign": {"agree": 3, "disagree": 0}, "on_each_pair's_order": {"agree": 3, "disagree": 0}, "mean_difference": 2.5, "mean_absolute_difference_as_percent_of_the_mean_size": 10.4, "mean_absolute_difference_in_changes_between_members_as_percent_of_their_mean_size": 126.3}}}, {"quantity": "the polar phase's e33, in C/m²", "methods_and_checks": ["DFT, for one domain at 0 K, from structures that the learned potential PET-MAD proposed. Each functional has its own relaxations. Signs are for an axis along the polarisation, as counted from the fluorite structure. This quantity wasn't checked against measurements in HfO2 or ZrO2."], "members": [{"member": "Hf0.5Zr0.5O2", "r²SCAN+rVV10": -1.4, "r²SCAN": -1.23, "PBEsol": -1.33, "LDA": -1.55}, {"member": "HfO2", "r²SCAN": -1.62, "PBEsol": -1.68, "LDA": -1.8}, {"member": "ZrO2", "r²SCAN": -2.21, "PBEsol": -2.92, "LDA": -3.58}]}, {"quantity": "the polar phase's d33 with its plane clamped, in pm/V", "methods_and_checks": ["DFT, for one domain at 0 K, from structures that the learned potential PET-MAD proposed. Each functional has its own relaxations. Signs are for an axis along the polarisation, as counted from the fluorite structure. This quantity wasn't checked against measurements in HfO2 or ZrO2."], "members": [{"member": "Hf0.5Zr0.5O2", "r²SCAN+rVV10": -1.67, "r²SCAN": -1.9, "PBEsol": -1.64, "LDA": -1.28}, {"member": "HfO2", "r²SCAN": -1.83, "PBEsol": -1.56, "LDA": -1.28}, {"member": "ZrO2", "r²SCAN": -1.73, "PBEsol": -0.65, "LDA": 0.18}]}, {"quantity": "the tetragonal phase's static permittivity normal to the film, with its fourfold axis at about 55° to the film's normal", "methods_and_checks": ["DFT, for one domain at 0 K, from structures that the learned potential PET-MAD proposed. Each functional has its own relaxations. Against measurements, the static permittivity of stress-free cells in r²SCAN+rVV10 had errors of −31 to +145% (8 values) in HfO2 and its alloys and −11 to +27% (6 values) in ZrO2 and its alloys."], "members": [{"member": "Hf0.5Zr0.5O2", "note": "In r²SCAN+rVV10, r²SCAN and PBEsol the tetragonal cell has distorted with the cell's own period, and only 59 to 74% of the Hf and Zr that could have eight bonds keep them. That can halve its permittivity.", "r²SCAN+rVV10": 40.9, "r²SCAN": 43.2, "PBEsol": 42.6, "LDA": 36.2}, {"member": "HfO2", "note": "In every method the tetragonal cell has distorted with the cell's own period, and only 41 to 63% of the Hf and Zr that could have eight bonds keep them. That can halve its permittivity. The tetragonal phase's ions don't respond linearly to fields of ±1 MV/cm in r²SCAN+rVV10, so its linear values may hold only for much smaller ones. The tetragonal phase's atoms moved further after its cell was relaxed, which leaves a stress of 0.6 GPa in r²SCAN and 0.3 GPa in PBEsol.", "r²SCAN+rVV10": 41.2, "r²SCAN": 28.3, "PBEsol": 60.0, "LDA": 46.3}, {"member": "ZrO2", "r²SCAN+rVV10": 37.1, "r²SCAN": 41.3, "PBEsol": 39.3, "LDA": 33.1}], "agreement": {"margin": 0.4, "all methods": {"on_each_member's_sign": {"agree": 3, "disagree": 0}, "on_each_pair's_order": {"agree": 1, "disagree": 2}}, "r²SCAN against r²SCAN+rVV10": {"on_each_member's_sign": {"agree": 3, "disagree": 0}, "on_each_pair's_order": {"agree": 1, "disagree": 1, "too_close_to_tell": 1}, "mean_difference": -2.13, "mean_absolute_difference_as_percent_of_the_mean_size": 16.3, "mean_absolute_difference_in_changes_between_members_as_percent_of_their_mean_size": 417.1}, "PBEsol against r²SCAN+rVV10": {"on_each_member's_sign": {"agree": 3, "disagree": 0}, "on_each_pair's_order": {"agree": 2, "disagree": 0, "too_close_to_tell": 1}, "mean_difference": 7.57, "mean_absolute_difference_as_percent_of_the_mean_size": 19.0, "mean_absolute_difference_in_changes_between_members_as_percent_of_their_mean_size": 417.1}, "LDA against r²SCAN+rVV10": {"on_each_member's_sign": {"agree": 3, "disagree": 0}, "on_each_pair's_order": {"agree": 2, "disagree": 0, "too_close_to_tell": 1}, "mean_difference": -1.2, "mean_absolute_difference_as_percent_of_the_mean_size": 11.6, "mean_absolute_difference_in_changes_between_members_as_percent_of_their_mean_size": 239.0}}}, {"quantity": "the monoclinic phase's static permittivity normal to the film, with its long axis (when stress-free) at about 55° to the film's normal, its twofold axis at about 55° to the film's normal and the normal within its acute angle"}]}